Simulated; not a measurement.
{"series": "Guests put into the same voids of amorphous Ni₆₀Nb₄₀", "what_changes": "the guest", "about": "These values are gathered from the members' own records, and the series may have further members that aren't given here. A pair of members is compared in the methods that have both. The methods disagree on it if two put it in opposite orders, each by more than any stated margin, and it's otherwise too close to tell if one is within that margin. Signs are counted likewise. A percentage is null where the mean size is within the margin. Agreement between methods doesn't show that they're right.", "quantities": [{"quantity": "the mean solution energy of an extra atom that was put into a void, against its element, in eV", "methods_and_checks": ["Plane-wave PAW DFT, on paths that a learned potential proposed, in cells of 100 to 120 atoms that learned potentials quenched. The other methods are single points on them, and PBEsol's and RPBE's are scaled to their own volumes. This missed its check. In 16 scored cases in glasses of metals alone, the main method's mean barrier was on average 48% from the measured activation energy of diffusion (Hahn et al., 1987; Dörner and Mehrer, 1991; Sharma et al., 1994; Faupel et al., 2003; Rigoni et al., 2024), and too low in all, where our mark was 20%. So these single hops' barriers and rates shouldn't be taken for those of long-range diffusion. Changes between guests in one glass were off by a mean of 0.18 eV, or 65% of their measured size, and 8 of the 8 over 0.3 eV had the right sign. Ag's mean barrier in CuZr was 32% over a doubtful measurement that we had set aside beforehand. No solution energy was checked. Sites differ, so in nitrides and carbides a case's mean solution energy has a standard error of about 0.24 eV (34% of its typical size), and its mean barrier one of 0.23 eV (18%). In other hosts those are 0.16 eV (26%) and 0.18 eV (16%)."], "members": [{"member": "Li", "note": "In 3 of 6 places it took a host atom's site. Its record has doubts on 1 of 6 places.", "PBEsol": 0.97, "RPBE": 0.9}, {"member": "Be", "note": "In 1 of 6 places it took a host atom's site. Its record has doubts on 1 of 6 places.", "r²SCAN": -0.37, "PBEsol": -0.33, "RPBE": -0.34}, {"member": "B", "r²SCAN": -0.93, "PBEsol": -0.95, "RPBE": -0.84}, {"member": "Na", "note": "In 5 of 6 places it took a host atom's site.", "r²SCAN": 2.65, "PBEsol": 2.75, "RPBE": 2.57}, {"member": "Mg", "note": "In 5 of 6 places it took a host atom's site. Its record has doubts on 1 of 6 places.", "r²SCAN": 1.14, "PBEsol": 1.15, "RPBE": 1.0}, {"member": "Al", "note": "In 5 of 6 places it took a host atom's site. Its record has doubts on 1 of 6 places.", "PBEsol": -0.48, "RPBE": -0.5}, {"member": "Si", "note": "In 4 of 6 places it took a host atom's site.", "r²SCAN": -1.2, "PBEsol": -1.27, "RPBE": -1.05}, {"member": "P", "note": "In 1 of 6 places it took a host atom's site.", "r²SCAN": -1.75, "PBEsol": -1.82, "RPBE": -1.54}, {"member": "K", "note": "In 5 of 6 places it took a host atom's site.", "r²SCAN": 5.05, "PBEsol": 5.02, "RPBE": 5.01}, {"member": "Ti", "note": "In 4 of 6 places it took a host atom's site.", "r²SCAN": -0.09, "PBEsol": -0.07, "RPBE": -0.03}, {"member": "V", "note": "In 4 of 6 places it took a host atom's site.", "r²SCAN": 0.36, "PBEsol": 0.42, "RPBE": 0.41}, {"member": "Cr"}, {"member": "Mn"}, {"member": "Fe"}, {"member": "Co"}, {"member": "Ni", "note": "In 4 of 6 places it took a host atom's site. Its record has doubts on 1 of 6 places.", "r²SCAN": 0.12, "PBEsol": 0.06, "RPBE": 0.08}, {"member": "Cu", "note": "In 3 of 6 places it took a host atom's site. Its record has doubts on 1 of 6 places."}, {"member": "Zn", "note": "In 5 of 6 places it took a host atom's site. Its record has doubts on 1 of 6 places.", "RPBE": 0.34}, {"member": "Ga", "note": "In 4 of 6 places it took a host atom's site. Its record has doubts on 1 of 6 places.", "PBEsol": -0.26, "RPBE": -0.15}, {"member": "Ge", "note": "In 3 of 6 places it took a host atom's site.", "PBEsol": -0.39, "RPBE": -0.21}, {"member": "Y", "note": "In 5 of 6 places it took a host atom's site.", "r²SCAN": 1.26, "PBEsol": 1.14, "RPBE": 1.04}, {"member": "Zr", "note": "In 6 of 6 places it took a host atom's site.", "r²SCAN": 0.84, "PBEsol": 0.79, "RPBE": 0.69}, {"member": "Nb", "note": "In 6 of 6 places it took a host atom's site.", "r²SCAN": 0.5, "PBEsol": 0.52, "RPBE": 0.48}, {"member": "Mo", "note": "In 6 of 6 places it took a host atom's site. Its record has doubts on 1 of 6 places.", "RPBE": 0.77}, {"member": "Ru", "note": "In 5 of 6 places it took a host atom's site.", "r²SCAN": 0.04, "PBEsol": 0.15, "RPBE": 0.08}, {"member": "Rh", "note": "In 4 of 6 places it took a host atom's site. Its record has doubts on 1 of 6 places.", "PBEsol": -0.17, "RPBE": -0.21}, {"member": "Ag", "note": "In 5 of 6 places it took a host atom's site. Its record has doubts on 1 of 6 places.", "PBEsol": 1.31, "RPBE": 1.36}, {"member": "In", "note": "In 5 of 6 places it took a host atom's site.", "r²SCAN": 1.1, "PBEsol": 1.12, "RPBE": 1.17}, {"member": "Sn", "note": "In 5 of 6 places it took a host atom's site. Its record has doubts on 1 of 6 places.", "r²SCAN": 0.38, "PBEsol": 0.4}, {"member": "Sb", "note": "In 5 of 6 places it took a host atom's site. Its record has doubts on 1 of 6 places.", "PBEsol": 0.38, "RPBE": 0.48}, {"member": "La", "note": "In 5 of 6 places it took a host atom's site. Its record has doubts on 1 of 6 places.", "r²SCAN": 1.96, "PBEsol": 1.79, "RPBE": 1.75}, {"member": "Hf", "note": "In 6 of 6 places it took a host atom's site.", "r²SCAN": 0.66, "PBEsol": 0.64, "RPBE": 0.55}, {"member": "Ta", "note": "In 5 of 6 places it took a host atom's site.", "r²SCAN": 0.63, "PBEsol": 0.62, "RPBE": 0.59}, {"member": "W", "note": "In 5 of 6 places it took a host atom's site. Its record has doubts on 1 of 6 places.", "r²SCAN": 1.01, "PBEsol": 0.97, "RPBE": 0.95}, {"member": "Re", "note": "In 5 of 6 places it took a host atom's site.", "r²SCAN": 0.48, "RPBE": 0.53}, {"member": "Ir", "note": "In 5 of 6 places it took a host atom's site.", "r²SCAN": -0.6, "RPBE": -0.51}, {"member": "Pt", "note": "In 5 of 6 places it took a host atom's site.", "r²SCAN": -0.78, "PBEsol": -0.67, "RPBE": -0.69}, {"member": "Au", "note": "In 5 of 6 places it took a host atom's site.", "r²SCAN": 0.63, "RPBE": 0.62}, {"member": "Bi", "note": "In 5 of 6 places it took a host atom's site. Its record has doubts on 1 of 6 places.", "r²SCAN": 2.02, "PBEsol": 1.87, "RPBE": 1.93}]}, {"quantity": "the mean barrier of the lowest single hop that was found from where it came to rest, in eV", "methods_and_checks": ["Plane-wave PAW DFT, on paths that a learned potential proposed, in cells of 100 to 120 atoms that learned potentials quenched. The other methods are single points on them, and PBEsol's and RPBE's are scaled to their own volumes. This missed its check. In 16 scored cases in glasses of metals alone, the main method's mean barrier was on average 48% from the measured activation energy of diffusion (Hahn et al., 1987; Dörner and Mehrer, 1991; Sharma et al., 1994; Faupel et al., 2003; Rigoni et al., 2024), and too low in all, where our mark was 20%. So these single hops' barriers and rates shouldn't be taken for those of long-range diffusion. Changes between guests in one glass were off by a mean of 0.18 eV, or 65% of their measured size, and 8 of the 8 over 0.3 eV had the right sign. Ag's mean barrier in CuZr was 32% over a doubtful measurement that we had set aside beforehand. No solution energy was checked. Sites differ, so in nitrides and carbides a case's mean solution energy has a standard error of about 0.24 eV (34% of its typical size), and its mean barrier one of 0.23 eV (18%). In other hosts those are 0.16 eV (26%) and 0.18 eV (16%)."], "members": [{"member": "Li", "note": "In 3 of 6 places it took a host atom's site. Its record has doubts on 1 of 6 places.", "r²SCAN": 1.0, "PBEsol": 1.0, "RPBE": 0.92}, {"member": "Be", "note": "In 1 of 6 places it took a host atom's site. Its record has doubts on 1 of 6 places.", "r²SCAN": 1.15, "PBEsol": 1.12, "RPBE": 1.04}, {"member": "B", "r²SCAN": 1.03, "PBEsol": 1.01, "RPBE": 0.94}, {"member": "Na", "note": "In 5 of 6 places it took a host atom's site.", "r²SCAN": 2.06, "PBEsol": 2.12, "RPBE": 1.96}, {"member": "Mg", "note": "In 5 of 6 places it took a host atom's site. Its record has doubts on 1 of 6 places.", "r²SCAN": 1.59, "PBEsol": 1.63, "RPBE": 1.52}, {"member": "Al", "note": "In 5 of 6 places it took a host atom's site. Its record has doubts on 1 of 6 places.", "r²SCAN": 1.68, "PBEsol": 1.7, "RPBE": 1.57}, {"member": "Si", "note": "In 4 of 6 places it took a host atom's site.", "r²SCAN": 1.37, "PBEsol": 1.37, "RPBE": 1.24}, {"member": "P", "note": "In 1 of 6 places it took a host atom's site.", "r²SCAN": 1.1, "PBEsol": 1.11, "RPBE": 0.99}, {"member": "K", "note": "In 5 of 6 places it took a host atom's site.", "r²SCAN": 1.61, "PBEsol": 1.62, "RPBE": 1.51}, {"member": "Ti", "note": "In 4 of 6 places it took a host atom's site.", "r²SCAN": 1.54, "PBEsol": 1.53, "RPBE": 1.42}, {"member": "V", "note": "In 4 of 6 places it took a host atom's site.", "r²SCAN": 1.4, "PBEsol": 1.4, "RPBE": 1.31}, {"member": "Cr"}, {"member": "Mn"}, {"member": "Fe"}, {"member": "Co"}, {"member": "Ni", "note": "In 4 of 6 places it took a host atom's site. Its record has doubts on 1 of 6 places.", "r²SCAN": 1.31, "PBEsol": 1.33, "RPBE": 1.23}, {"member": "Cu", "note": "In 3 of 6 places it took a host atom's site. Its record has doubts on 1 of 6 places.", "r²SCAN": 1.16, "PBEsol": 1.17}, {"member": "Zn", "note": "In 5 of 6 places it took a host atom's site. Its record has doubts on 1 of 6 places.", "r²SCAN": 1.35, "PBEsol": 1.38, "RPBE": 1.28}, {"member": "Ga", "note": "In 4 of 6 places it took a host atom's site. Its record has doubts on 1 of 6 places.", "r²SCAN": 1.31, "PBEsol": 1.32, "RPBE": 1.22}, {"member": "Ge", "note": "In 3 of 6 places it took a host atom's site.", "r²SCAN": 1.29, "PBEsol": 1.29, "RPBE": 1.16}, {"member": "Y", "note": "In 5 of 6 places it took a host atom's site.", "r²SCAN": 1.78, "PBEsol": 1.9, "RPBE": 1.76}, {"member": "Zr", "note": "In 6 of 6 places it took a host atom's site.", "r²SCAN": 1.66, "PBEsol": 1.67, "RPBE": 1.56}, {"member": "Nb", "note": "In 6 of 6 places it took a host atom's site.", "r²SCAN": 1.68, "PBEsol": 1.7, "RPBE": 1.55}, {"member": "Mo", "note": "In 6 of 6 places it took a host atom's site. Its record has doubts on 1 of 6 places.", "r²SCAN": 1.6, "PBEsol": 1.59, "RPBE": 1.48}, {"member": "Ru", "note": "In 5 of 6 places it took a host atom's site.", "r²SCAN": 1.41, "PBEsol": 1.43, "RPBE": 1.29}, {"member": "Rh", "note": "In 4 of 6 places it took a host atom's site. Its record has doubts on 1 of 6 places.", "r²SCAN": 1.28, "PBEsol": 1.29, "RPBE": 1.16}, {"member": "Ag", "note": "In 5 of 6 places it took a host atom's site. Its record has doubts on 1 of 6 places.", "r²SCAN": 1.49, "PBEsol": 1.55, "RPBE": 1.41}, {"member": "In", "note": "In 5 of 6 places it took a host atom's site.", "r²SCAN": 1.47, "PBEsol": 1.48, "RPBE": 1.35}, {"member": "Sn", "note": "In 5 of 6 places it took a host atom's site. Its record has doubts on 1 of 6 places.", "PBEsol": 1.68, "RPBE": 1.54}, {"member": "Sb", "note": "In 5 of 6 places it took a host atom's site. Its record has doubts on 1 of 6 places.", "r²SCAN": 1.5, "PBEsol": 1.51, "RPBE": 1.4}, {"member": "La", "note": "In 5 of 6 places it took a host atom's site. Its record has doubts on 1 of 6 places.", "r²SCAN": 1.72, "PBEsol": 1.82, "RPBE": 1.64}, {"member": "Hf", "note": "In 6 of 6 places it took a host atom's site.", "r²SCAN": 1.79, "PBEsol": 1.84}, {"member": "Ta", "note": "In 5 of 6 places it took a host atom's site.", "r²SCAN": 1.63, "PBEsol": 1.65, "RPBE": 1.5}, {"member": "W", "note": "In 5 of 6 places it took a host atom's site. Its record has doubts on 1 of 6 places.", "PBEsol": 1.67, "RPBE": 1.54}, {"member": "Re", "note": "In 5 of 6 places it took a host atom's site.", "PBEsol": 1.67, "RPBE": 1.54}, {"member": "Ir", "note": "In 5 of 6 places it took a host atom's site.", "r²SCAN": 1.53, "PBEsol": 1.56, "RPBE": 1.41}, {"member": "Pt", "note": "In 5 of 6 places it took a host atom's site.", "r²SCAN": 1.53, "PBEsol": 1.58, "RPBE": 1.43}, {"member": "Au", "note": "In 5 of 6 places it took a host atom's site.", "r²SCAN": 1.22, "PBEsol": 1.26, "RPBE": 1.11}, {"member": "Bi", "note": "In 5 of 6 places it took a host atom's site. Its record has doubts on 1 of 6 places.", "r²SCAN": 1.32, "PBEsol": 1.41, "RPBE": 1.27}]}, {"quantity": "the mean energy at that hop's top, against the guest's element, in eV", "methods_and_checks": ["Plane-wave PAW DFT, on paths that a learned potential proposed, in cells of 100 to 120 atoms that learned potentials quenched. The other methods are single points on them, and PBEsol's and RPBE's are scaled to their own volumes. This missed its check. In 16 scored cases in glasses of metals alone, the main method's mean barrier was on average 48% from the measured activation energy of diffusion (Hahn et al., 1987; Dörner and Mehrer, 1991; Sharma et al., 1994; Faupel et al., 2003; Rigoni et al., 2024), and too low in all, where our mark was 20%. So these single hops' barriers and rates shouldn't be taken for those of long-range diffusion. Changes between guests in one glass were off by a mean of 0.18 eV, or 65% of their measured size, and 8 of the 8 over 0.3 eV had the right sign. Ag's mean barrier in CuZr was 32% over a doubtful measurement that we had set aside beforehand. No solution energy was checked. Sites differ, so in nitrides and carbides a case's mean solution energy has a standard error of about 0.24 eV (34% of its typical size), and its mean barrier one of 0.23 eV (18%). In other hosts those are 0.16 eV (26%) and 0.18 eV (16%)."], "members": [{"member": "Li", "note": "In 3 of 6 places it took a host atom's site. Its record has doubts on 1 of 6 places.", "r²SCAN": 1.98, "PBEsol": 1.97, "RPBE": 1.82}, {"member": "Be", "note": "In 1 of 6 places it took a host atom's site. Its record has doubts on 1 of 6 places.", "r²SCAN": 0.78, "PBEsol": 0.79, "RPBE": 0.7}, {"member": "B", "r²SCAN": 0.1, "PBEsol": 0.06, "RPBE": 0.1}, {"member": "Na", "note": "In 5 of 6 places it took a host atom's site.", "r²SCAN": 4.71, "PBEsol": 4.87, "RPBE": 4.52}, {"member": "Mg", "note": "In 5 of 6 places it took a host atom's site. Its record has doubts on 1 of 6 places.", "r²SCAN": 2.72, "PBEsol": 2.78, "RPBE": 2.52}, {"member": "Al", "note": "In 5 of 6 places it took a host atom's site. Its record has doubts on 1 of 6 places.", "r²SCAN": 1.11, "PBEsol": 1.22}, {"member": "Si", "note": "In 4 of 6 places it took a host atom's site.", "r²SCAN": 0.17, "PBEsol": 0.1, "RPBE": 0.19}, {"member": "P", "note": "In 1 of 6 places it took a host atom's site.", "r²SCAN": -0.65, "PBEsol": -0.72, "RPBE": -0.56}, {"member": "K", "note": "In 5 of 6 places it took a host atom's site.", "r²SCAN": 6.66, "PBEsol": 6.64, "RPBE": 6.53}, {"member": "Ti", "note": "In 4 of 6 places it took a host atom's site.", "PBEsol": 1.46, "RPBE": 1.39}, {"member": "V", "note": "In 4 of 6 places it took a host atom's site.", "r²SCAN": 1.76, "PBEsol": 1.82, "RPBE": 1.72}, {"member": "Cr"}, {"member": "Mn"}, {"member": "Fe"}, {"member": "Co"}, {"member": "Ni", "note": "In 4 of 6 places it took a host atom's site. Its record has doubts on 1 of 6 places.", "r²SCAN": 1.43, "PBEsol": 1.39, "RPBE": 1.31}, {"member": "Cu", "note": "In 3 of 6 places it took a host atom's site. Its record has doubts on 1 of 6 places.", "r²SCAN": 1.77, "PBEsol": 1.78}, {"member": "Zn", "note": "In 5 of 6 places it took a host atom's site. Its record has doubts on 1 of 6 places.", "r²SCAN": 1.59, "PBEsol": 1.68, "RPBE": 1.62}, {"member": "Ga", "note": "In 4 of 6 places it took a host atom's site. Its record has doubts on 1 of 6 places.", "r²SCAN": 1.01, "PBEsol": 1.06}, {"member": "Ge", "note": "In 3 of 6 places it took a host atom's site.", "r²SCAN": 1.0, "PBEsol": 0.9, "RPBE": 0.94}, {"member": "Y", "note": "In 5 of 6 places it took a host atom's site.", "r²SCAN": 3.04, "PBEsol": 3.04, "RPBE": 2.8}, {"member": "Zr", "note": "In 6 of 6 places it took a host atom's site.", "r²SCAN": 2.5, "PBEsol": 2.46, "RPBE": 2.25}, {"member": "Nb", "note": "In 6 of 6 places it took a host atom's site.", "r²SCAN": 2.18, "PBEsol": 2.22, "RPBE": 2.04}, {"member": "Mo", "note": "In 6 of 6 places it took a host atom's site. Its record has doubts on 1 of 6 places.", "r²SCAN": 2.41, "PBEsol": 2.4, "RPBE": 2.26}, {"member": "Ru", "note": "In 5 of 6 places it took a host atom's site.", "PBEsol": 1.58, "RPBE": 1.37}, {"member": "Rh", "note": "In 4 of 6 places it took a host atom's site. Its record has doubts on 1 of 6 places.", "r²SCAN": 1.0, "PBEsol": 1.12, "RPBE": 0.94}, {"member": "Ag", "note": "In 5 of 6 places it took a host atom's site. Its record has doubts on 1 of 6 places.", "r²SCAN": 2.94, "PBEsol": 2.87, "RPBE": 2.77}, {"member": "In", "note": "In 5 of 6 places it took a host atom's site.", "r²SCAN": 2.56, "PBEsol": 2.6, "RPBE": 2.52}, {"member": "Sn", "note": "In 5 of 6 places it took a host atom's site. Its record has doubts on 1 of 6 places.", "PBEsol": 2.08, "RPBE": 1.98}, {"member": "Sb", "note": "In 5 of 6 places it took a host atom's site. Its record has doubts on 1 of 6 places.", "r²SCAN": 1.94, "PBEsol": 1.9, "RPBE": 1.87}, {"member": "La", "note": "In 5 of 6 places it took a host atom's site. Its record has doubts on 1 of 6 places.", "r²SCAN": 3.69, "PBEsol": 3.61, "RPBE": 3.39}, {"member": "Hf", "note": "In 6 of 6 places it took a host atom's site.", "r²SCAN": 2.45, "PBEsol": 2.48, "RPBE": 2.24}, {"member": "Ta", "note": "In 5 of 6 places it took a host atom's site.", "r²SCAN": 2.26, "PBEsol": 2.28, "RPBE": 2.09}, {"member": "W", "note": "In 5 of 6 places it took a host atom's site. Its record has doubts on 1 of 6 places.", "r²SCAN": 2.71, "PBEsol": 2.63, "RPBE": 2.48}, {"member": "Re", "note": "In 5 of 6 places it took a host atom's site.", "r²SCAN": 2.18, "PBEsol": 2.24}, {"member": "Ir", "note": "In 5 of 6 places it took a host atom's site.", "r²SCAN": 0.93, "PBEsol": 1.12, "RPBE": 0.9}, {"member": "Pt", "note": "In 5 of 6 places it took a host atom's site.", "r²SCAN": 0.75, "PBEsol": 0.91, "RPBE": 0.74}, {"member": "Au", "note": "In 5 of 6 places it took a host atom's site.", "r²SCAN": 1.86, "PBEsol": 1.84, "RPBE": 1.73}, {"member": "Bi", "note": "In 5 of 6 places it took a host atom's site. Its record has doubts on 1 of 6 places.", "r²SCAN": 3.35, "PBEsol": 3.28, "RPBE": 3.2}]}]}